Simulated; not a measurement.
{"material": "ZnO with Mg on 50% of the cation sites, with the dopants in quasi-random arrangement 3, stress-free", "series": ["ZnO with 24 Mg on cation sites, in a cell of 48 formula units, stress-free: the dopants' arrangement changes", "ZnO with n Mg on cation sites, in a cell of 48 formula units, with the dopants in quasi-random arrangement 3, stress-free: the number n changes"], "method": "Plane-wave PAW DFT in our DFT code, with static nuclei, in a neutral periodic cell of 48 formula units, Zn24Mg24O48. Structures were searched with the learned potential PET-MAD, which also proposed the steps, and relaxed on r²SCAN+rVV10's forces at the k-point (¼, ¼, ¼). Values in r²SCAN, PBEsol and LDA are each relaxed again in that functional, on its own lattice, and HSE06's are single points on the r²SCAN+rVV10 structures. Energies, gaps and charges are taken on four k-points that include Γ, after a search for lower electronic states, which also tries spin in the main method, and in the others if the gap is narrow. A gap is between the last filled and the first empty level there, a defect's included. The smooth cutoff is centred at 570 eV, or 510 eV in HSE06. The cell's size and c/a are free, and it keeps its hexagonal or cubic shape. The cations are in one fixed quasi-random arrangement. Coordinations are Hoppe's effective ones, with their weighted bond lengths. The layered structure is the wurtzite's own cell, relaxed with each column's mean buckling held at zero, so it needn't be a minimum. Rock salt and zinc blende have a quasi-random arrangement of their own. Two cells' levels are lined up by the mean electrostatic potential at their O atoms. There is no vibrational, surface or interface energy.", "known_errors": ["The checks against measurements give mean differences, for r²SCAN+rVV10 unless another method is named. Our marks were set beforehand. A value's is in brackets, and changes between compositions or stresses have to be within 50% of their size, with 80% going the right way.", "The lattice constant a, against AlScN and GaScN films: 0.8% off on 13 values (mark 1%); the changes are 31% off; 9 of 9 go the right way. This met our marks.", "The ratio c/a, against AlScN, AlBN, GaScN and ZnMgO films: 0.9% off on 20 values (mark 1.5%); the changes are 33% off; 12 of 12 go the right way. This met our marks.", "The HSE06 gap, against AlScN, AlBN, AlYN and ZnMgO films: 12% off on 13 values (mark 10%); the changes are 39% off; 7 of 8 go the right way. This missed our marks.", "The dopant's share past which rock salt is lower than wurtzite, against where it first appears in films: 33% off on 4 values (mark 25%). This missed our marks. It's 49% against 35 to 40% in AlScN, 37% against 58% in ZnMgO, and 19% against 30% in AlCrN.", "Other dopants weren't checked, nor the effects of vacancies or strain.", "VASP's r²SCAN+rVV10 differs by 1% on 7 energies (of 339 meV per formula unit on average).", "In undoped crystals, on 33 energies (of 350 meV per formula unit on average), the differences from the RPA are 3% for r²SCAN+rVV10, 5% for r²SCAN, 9% for PBEsol, 6% for LDA and 4% for HSE06.", "A doped cell's stress-free phases are searched twice, the second time harder. So a lower form may remain.", "Another quasi-random arrangement of the dopants changed 36 energies between phases by 5% on average, and 27 meV per formula unit at most."], "energy_over_the_wurtzite_phase_meV_per_formula_unit": {"layered hexagonal (held flat)": {"r²SCAN+rVV10": 5.8, "r²SCAN": 17.3, "PBEsol": 18.6, "LDA": 8.9, "HSE06": 31.1, "methods_agree_on_the_sign": "yes"}, "rock salt": {"r²SCAN+rVV10": -54.2, "r²SCAN": -7.3, "PBEsol": -3.8, "LDA": -33.2, "HSE06": 40.6, "methods_agree_on_the_sign": "no"}, "zinc blende": {"r²SCAN+rVV10": 36.1, "r²SCAN": 36.4, "PBEsol": 32.2, "LDA": 31.6, "HSE06": 40.6, "methods_agree_on_the_sign": "yes"}}, "lowest_of_these": {"r²SCAN+rVV10": "rock salt", "r²SCAN": "rock salt", "PBEsol": "rock salt", "LDA": "rock salt", "HSE06": "wurtzite"}, "changes": {"from": "ZnO with Mg on 50% of the cation sites, stress-free", "the wurtzite phase's own energy, in meV per formula unit": {"r²SCAN+rVV10": -0.2, "r²SCAN": -0.2, "PBEsol": -0.4, "LDA": -0.4, "HSE06": -0.3, "methods_agree_on_the_sign": "too close to tell"}, "the layered hexagonal (held flat) phase's energy over the wurtzite phase's, in meV per formula unit": {"r²SCAN+rVV10": -0.3, "r²SCAN": -0.2, "PBEsol": -0.3, "LDA": -0.3, "HSE06": -0.2, "methods_agree_on_the_sign": "too close to tell"}, "the rock salt phase's energy over the wurtzite phase's, in meV per formula unit": {"r²SCAN+rVV10": 0.0, "r²SCAN": 0.0, "PBEsol": 0.2, "LDA": 0.2, "HSE06": 0.0, "methods_agree_on_the_sign": "too close to tell"}, "the zinc blende phase's energy over the wurtzite phase's, in meV per formula unit": {"r²SCAN+rVV10": 0.0, "r²SCAN": 0.0, "PBEsol": 0.2, "LDA": 0.2, "HSE06": 0.1, "methods_agree_on_the_sign": "too close to tell"}, "the wurtzite phase's gap, in eV": {"r²SCAN+rVV10": 0.03, "r²SCAN": 0.03, "PBEsol": 0.03, "LDA": 0.03, "HSE06": 0.02, "methods_agree_on_the_sign": "too close to tell"}, "the wurtzite phase's last filled and first empty levels, in eV": {"HSE06": [-0.01, 0.0]}}, "phases": {"wurtzite": {"search": "PET-MAD relaxed 51 starts, of which 51 kept this phase, and r²SCAN+rVV10 refined 2.", "r²SCAN+rVV10": {"a_A": 3.248, "c_A": 5.131, "c_over_a": 1.58, "mean_u": 0.3855, "least_and_most_buckling_of_a_column_A": [0.58, 0.59], "volume_per_cation_site_A3": 23.43, "by_element": {"Zn": {"coordination": 4.0, "bond_A": 1.973, "bader_charge_e": 1.27}, "Mg": {"coordination": 4.0, "bond_A": 1.963, "bader_charge_e": 1.73}, "O": {"coordination": 4.0, "bond_A": 1.968, "bader_charge_e": -1.5}}}, "r²SCAN": {"a_A": 3.254, "c_A": 5.15}, "PBEsol": {"a_A": 3.255, "c_A": 5.154}, "LDA": {"a_A": 3.216, "c_A": 5.092}, "gap_eV": {"r²SCAN+rVV10": 2.47, "r²SCAN": 2.51, "PBEsol": 1.89, "LDA": 2.01, "HSE06": 3.73}}, "layered hexagonal (held flat)": {"r²SCAN+rVV10": {"a_A": 3.453, "c_A": 4.284, "c_over_a": 1.241, "mean_u": 0.5, "least_and_most_buckling_of_a_column_A": [0.0, 0.0], "volume_per_cation_site_A3": 22.12, "by_element": {"Zn": {"coordination": 4.7, "bond_A": 2.042, "bader_charge_e": 1.3}, "Mg": {"coordination": 4.8, "bond_A": 2.031, "bader_charge_e": 1.74}, "O": {"coordination": 4.8, "bond_A": 2.036, "bader_charge_e": -1.52}}}, "r²SCAN": {"a_A": 3.461, "c_A": 4.297}, "PBEsol": {"a_A": 3.461, "c_A": 4.308}, "LDA": {"a_A": 3.421, "c_A": 4.248}, "gap_eV": {"r²SCAN+rVV10": 2.2, "r²SCAN": 2.24, "PBEsol": 1.63, "LDA": 1.75, "HSE06": 3.45}, "last_filled_and_first_empty_levels'_shifts_from_the_wurtzite_phase_eV": {"HSE06": [0.45, 0.17]}}, "rock salt": {"search": "PET-MAD relaxed 51 starts, of which 51 kept this phase, and r²SCAN+rVV10 refined 2.", "r²SCAN+rVV10": {"a_A": 4.226, "volume_per_cation_site_A3": 18.86, "by_element": {"Zn": {"coordination": 6.0, "bond_A": 2.124, "bader_charge_e": 1.32}, "Mg": {"coordination": 6.0, "bond_A": 2.101, "bader_charge_e": 1.75}, "O": {"coordination": 6.0, "bond_A": 2.112, "bader_charge_e": -1.53}}}, "r²SCAN": {"a_A": 4.237}, "PBEsol": {"a_A": 4.24}, "LDA": {"a_A": 4.188}, "gap_eV": {"r²SCAN+rVV10": 2.96, "r²SCAN": 2.95, "PBEsol": 2.18, "LDA": 2.43, "HSE06": 4.15}, "last_filled_and_first_empty_levels'_shifts_from_the_wurtzite_phase_eV": {"HSE06": [0.39, 0.81]}}, "zinc blende": {"search": "PET-MAD relaxed 51 starts, of which 51 kept this phase, and r²SCAN+rVV10 refined 2.", "r²SCAN+rVV10": {"a_A": 4.543, "volume_per_cation_site_A3": 23.45, "by_element": {"Zn": {"coordination": 4.0, "bond_A": 1.973, "bader_charge_e": 1.26}, "Mg": {"coordination": 4.0, "bond_A": 1.962, "bader_charge_e": 1.73}, "O": {"coordination": 4.0, "bond_A": 1.967, "bader_charge_e": -1.49}}}, "r²SCAN": {"a_A": 4.555}, "PBEsol": {"a_A": 4.557}, "LDA": {"a_A": 4.501}, "gap_eV": {"r²SCAN+rVV10": 2.35, "r²SCAN": 2.39, "PBEsol": 1.77, "LDA": 1.9, "HSE06": 3.6}, "last_filled_and_first_empty_levels'_shifts_from_the_wurtzite_phase_eV": {"HSE06": [0.01, -0.12]}}}, "r²SCAN+rVV10_structure_of_the_wurtzite_phase": {"cell_A": [[9.743, 0.0, 0.0], [0.0, 11.25, 0.0], [0.0, 0.0, 10.262]], "fractional_positions": {"Zn": "0.9986 0.9999 0.0005; 0.1666 0.2500 0.0000; 0.1669 0.4168 0.2505; 0.0021 0.9997 0.5000; 0.1680 0.2500 0.4996; 0.1671 0.9169 0.7510; 0.3335 0.0006 0.0012; 0.3353 0.1687 0.2486; 0.4993 0.2519 0.5015; 0.3319 0.1656 0.7493; 0.5002 0.4189 0.7518; 0.3322 0.4994 0.0000; 0.5019 0.9157 0.2503; 0.3352 0.5016 0.4987; 0.3337 0.6674 0.7519; 0.4984 0.9181 0.7508; 0.8327 0.2493 0.0012; 0.6655 0.0016 0.5012; 0.8323 0.2509 0.5000; 0.6671 0.1678 0.7510; 0.8347 0.4160 0.7520; 0.8353 0.7505 0.0022; 0.8327 0.9173 0.2509; 0.6686 0.6680 0.7524", "Mg": "0.9992 0.1667 0.2494; 0.0010 0.1657 0.7488; 0.1689 0.4158 0.7482; 0.0015 0.4982 0.0011; 0.1651 0.7498 0.9999; 0.0017 0.6664 0.2510; 0.1655 0.9164 0.2487; 0.9991 0.4988 0.5003; 0.1664 0.7498 0.5013; 0.9979 0.6655 0.7512; 0.4985 0.2499 0.9975; 0.4986 0.4156 0.2483; 0.3333 0.0008 0.4974; 0.4996 0.7512 0.9991; 0.3321 0.6673 0.2490; 0.5015 0.7492 0.5003; 0.6677 0.9991 0.9984; 0.6651 0.1654 0.2492; 0.8324 0.4155 0.2489; 0.6668 0.5003 0.9997; 0.6658 0.6666 0.2491; 0.6665 0.4994 0.5009; 0.8323 0.7489 0.4979; 0.8339 0.9150 0.7479", "O": "0.9998 0.0006 0.1932; 0.1658 0.2498 0.1928; 0.0000 0.1670 0.4419; 0.1669 0.4174 0.4443; 0.9998 0.9996 0.6931; 0.1661 0.2498 0.6925; 0.9995 0.1666 0.9412; 0.1665 0.4163 0.9399; 0.9989 0.4999 0.1932; 0.1661 0.7503 0.1921; 0.0003 0.6658 0.4436; 0.1680 0.9156 0.4407; 0.0017 0.4995 0.6928; 0.1650 0.7492 0.6939; 0.0005 0.6647 0.9433; 0.1666 0.9164 0.9445; 0.3331 0.0000 0.1950; 0.5013 0.2503 0.1892; 0.3343 0.1671 0.4420; 0.5010 0.4173 0.4404; 0.3326 0.9998 0.6893; 0.4996 0.2511 0.6948; 0.3328 0.1664 0.9420; 0.5005 0.4169 0.9447; 0.3331 0.5006 0.1934; 0.4994 0.7489 0.1914; 0.3335 0.6689 0.4413; 0.4998 0.9160 0.4437; 0.3340 0.5010 0.6922; 0.5007 0.7503 0.6930; 0.3328 0.6676 0.9452; 0.5001 0.9172 0.9433; 0.6669 0.9999 0.1901; 0.8323 0.2489 0.1944; 0.6654 0.1674 0.4412; 0.8327 0.4175 0.4411; 0.6672 0.0003 0.6948; 0.8344 0.2496 0.6930; 0.6655 0.1660 0.9444; 0.8337 0.4170 0.9455; 0.6659 0.4997 0.1922; 0.8341 0.7492 0.1962; 0.6663 0.6654 0.4413; 0.8328 0.9168 0.4449; 0.6679 0.5005 0.6934; 0.8343 0.7496 0.6900; 0.6667 0.6673 0.9457; 0.8331 0.9159 0.9399"}}, "run_times": ["one phase's search with PET-MAD, and its r²SCAN+rVV10 relaxations in our DFT code, 6 runs (96 atoms): 85 to 215 s each on 8 vCPUs (AMD EPYC, Intel Xeon).", "one route's r²SCAN+rVV10 relaxations and elastic bands in our DFT code, with starts and steps from PET-MAD (96 atoms): 1,340 s on 8 vCPUs (Intel Xeon).", "r²SCAN+rVV10 single points in our DFT code, with a search for lower electronic states and Bader charges (96 atoms): 669 s on 8 vCPUs (Intel Xeon).", "the phases, bands and saddle relaxed again in r²SCAN, in our DFT code, with steps from PET-MAD (96 atoms): 574 s on 8 vCPUs (Intel Xeon).", "r²SCAN single points in our DFT code, with a search for lower electronic states (96 atoms): 209 s on 8 vCPUs (Intel Xeon).", "the phases, bands and saddle relaxed again in PBEsol, in our DFT code, with steps from PET-MAD (96 atoms): 400 s on 8 vCPUs (AMD EPYC).", "PBEsol single points in our DFT code, with a search for lower electronic states (96 atoms): 124 s on 8 vCPUs (AMD EPYC).", "the phases, bands and saddle relaxed again in LDA, in our DFT code, with steps from PET-MAD (96 atoms): 384 s on 8 vCPUs (Intel Xeon).", "LDA single points in our DFT code, with a search for lower electronic states (96 atoms): 81 s on 8 vCPUs (AMD EPYC).", "HSE06 single points in our DFT code, with a search for lower electronic states (96 atoms): 39 s on one H100."]}